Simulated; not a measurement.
{"formula": "Tb4IrIn", "space_group": "F-43m", "property": "optical response and colour of a metal", "method": {"name": "r²SCAN", "program": "our DFT code", "known_error": "In our tests on 21 metals, its reflectance near 633 nm missed the measured one by 4 percentage points in the median, but by 19 to 28 in copper, TiN and AuAl₂, and in an earlier test by 38 in VN."}, "notes": ["The spectrum is that of independent particles, without local fields or spin–orbit coupling. The free electrons' damping isn't calculated, but taken as 0.1 eV. The transitions between bands are smeared by 0.1 eV, and their lifetimes, which would smooth peaks and dips, are left out.", "A reflectance is a flat surface's at normal incidence, and the colour is that of its mirror reflection in daylight. They and ε are means over polarisations. The film is free-standing and has that mean ε, and the sunlight is AM1.5G. The sphere is far smaller than the wavelength, and a value for a range is a mean over photon energy. The dip is the lowest clear local minimum from 390 to 750 nm, and its place is only rough.", "The 4f electrons of Tb are held in the core, so every transition from or to them is missing.", "The lowest plasmon is taken as the first energy at which ε₁ rises through zero with an ε₂ under 2, or under 5 if that zero is sharp. The strongest peak of energy loss can lie far higher. Over 8 eV ε₁ often grazes zero, so the plasmon can be many eV wide, and another zero could have counted. Its energy hasn't been tested against measurement.", "The remaining notes are on the crystal's structure and ground state.", "Tb is calculated as trivalent, with its 4f electrons held in the core, so their moment and levels are left out. Its PAW file is pslibrary's, regenerated with an added f projector that was set by agreement with VASP.", "The ground state's values with spin–orbit coupling are our DFT code's without it, plus the changes that VASP finds in r²SCAN, since our DFT code can't add it with our PAW files that hold 4f electrons in the core."], "values": {"unscreened_plasma_energy_of_free_electrons_eV": 1.45, "lowest_plasmon_eV": 12.83, "interband_onset_eV": null, "reflectance_percent": {"450 nm": 54, "550 nm": 49, "633 nm": 45, "650 nm": 45}, "permittivity_at_633_nm": {"ε1": 4.1, "ε2": 15}, "dip_in_reflectance": {"wavelength_nm": 630, "reflectance_percent": 45}, "interband_ε2": {"0.5 eV": 75, "0.75 eV": 52, "1 eV": 41, "1.25 eV": 33, "1.5 eV": 21, "2 eV": 15, "3 eV": 14, "5 eV": 7.9}, "colour_CIELAB": {"L*": 75, "a*": -2, "b*": -5, "C*": 6}, "sunlight_absorbed_by_an_opaque_piece_percent": 44, "daylight_through_a_10_nm_film_percent": 24, "absorption_of_a_small_sphere_in_water_um2_per_um3": {"400 to 700 nm": 14, "700 to 1350 nm": 5.9}, "mean_interband_ε2_from_800_to_2500_nm": 43}, "structure": {"cell": {"a": 13.662}, "sites": [["Tb", "16e", 0.0986, 0.0986, 0.0986], ["Tb", "24f", 0.3096, 0, 0], ["Tb", "24g", 0.559, 0.25, 0.25], ["Ir", "16e", 0.8911, 0.8911, 0.8911], ["In", "16e", 0.3326, 0.3326, 0.3326]], "relaxed_in": "r²SCAN", "starting_structure": "a calculated one from the Materials Project"}, "ground_state": {"method": "r²SCAN", "program": "our DFT code", "energy_above_hull_meV_per_atom": 0, "magnetic_order_without_4f_moments": "none"}, "notes_on_the_results": {"notes": ["The mean ε₁ first rises through zero at 0.80 eV, but with an ε₂ of 46 that is too damped to count as a plasmon. The lowest zero that is sharp, or has little loss, is the plasmon at 12.83 eV.", "Up to 8 eV, the mean ε₂ of the transitions between bands has a local peak of 20 at 2.4 eV. It is already over 1 at 0.3 eV, the lowest energy that is looked at, so no onset is given. A clear window, in which it stays under 1 just above the plasmon, is looked for only where the plasmon lies under 5 eV.", "Between 0.5 and 5 eV, a small sphere of it in water absorbs with its most prominent peak at 1.81 eV, where its cross-section for each volume is 12 μm² per μm³ and ε is 0.63 + 15i. By 5 eV that cross-section has risen further, to 68. The sphere's plasmon needs ε₁ near −3.5 and a small ε₂."]}, "run_times": {"this_property": ["Our DFT code, r²SCAN single point with independent-particle optics (24 atoms, 5×5×5 k-mesh, 423 bands, k·p interpolation between the k-points): 4.0 min on 4 vCPUs (AMD EPYC)."]}}